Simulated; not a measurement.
{"formula": "ErCrO3", "space_group": "Pnma", "property": "band gap", "method": {"name": "HSE06, without phonons or spin–orbit coupling", "program": "our DFT code", "known_error": "In our tests on 44 magnetic insulators of 3d metals, HSE06 missed the measured gap, mostly an edge of absorption, by 0.7 eV on average, and was usually too wide."}, "notes": ["Real 4f levels can lie within the gap, and absorb light below it.", "Excitations within a partly filled d shell can absorb light far below this gap.", "Coordinates of k are in the reciprocal axes of the conventional cell.", "The remaining notes are on the crystal's structure and ground state.", "Er is calculated as trivalent, with its 4f electrons held in the core, so their moment and levels are left out. Its PAW file is pslibrary's, regenerated with an added f projector that was set by agreement with VASP.", "r²SCAN+U can choose the wrong magnetic order, or give one to a crystal that really has none."], "caution": "The crystal's structure or ground state is in some doubt; see the notes after the results.", "values": {"band_gap_eV": 4.44, "gap_type": "indirect", "valence_top_at": "zone-boundary point k = (0.5, 0, 0.5)", "conduction_bottom_at": "Γ", "least_direct_gap_eV": 4.51, "least_direct_gap_at": "zone-boundary point k = (0.5, 0, 0.5)", "sizes_of_the_largest_moments_within_atomic_spheres_μB": {"Cr": 2.41}}, "measured": ["The measured optical gap is 3.28 eV, from a Tauc plot for a direct gap, at an unstated temperature, by diffuse reflectance, on a powder, taken here to be of the form with space group Pnma (Shi et al., Physical Review B, 2022). The calculation holds the 4f electrons of Er in the core, and so leaves out their levels, which may set a measured gap.", "A measured optical gap includes the effect of vibrations, which usually narrow it, by as much as 1 eV in the widest gaps. The exciton's binding lowers it too, and only some calculations include that. It can lie above a calculated one where the gap is indirect or forbidden, or where it is read from a Tauc plot, which depends on the kind of transition that is assumed.", "Measured: band gap 3.28 eV (powder, UV-Vis diffuse reflectance).", "Measured: ordered moment 2.9 μB (orthorhombic perovskite, for Cr, neutron diffraction).", "Measured: ordered moment 2.9 μB (for Cr, 4.2 K)."], "structure": {"cell": {"a": 5.515, "b": 7.496, "c": 5.191}, "sites": [["Er", "4c", 0.0709, 0.25, 0.4799], ["Cr", "4a", 0, 0, 0], ["O", "4c", 0.4602, 0.25, 0.6134], ["O", "8d", 0.1964, 0.5574, 0.6908]], "relaxed_in": "r²SCAN+U (U = 1 eV on Cr)", "starting_structure": "a measured one from the Crystallography Open Database"}, "ground_state": {"method": "r²SCAN+U", "program": "our DFT code", "energy_above_hull_meV_per_atom": 0, "band_gap_eV": 3.01, "magnetic_order_without_4f_moments": "antiferromagnetic"}, "notes_on_the_results": {"notes": ["The remaining notes are on the crystal's structure and ground state.", "Learned potentials relaxed some other structures of this formula and put them higher, and DFT didn't calculate them, so one may still be lower."]}, "run_times": {"this_property": ["Our DFT code, HSE06 single point with band energies (20 atoms, 24 k-points, bands at 6 k-points, spin-polarised): 3.0 min on 16 vCPUs (AMD EPYC)."]}}